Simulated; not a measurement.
{"formula": "ZrS3", "space_group": "Cmcm", "property": "point defect", "of": {"defect": "S vacancy", "site": ["S", "8g", 0.2015, 0.9118, 0.25]}, "method": {"name": "DD-RSH-CAM supercell at one k-point, with the atoms held where r²SCAN+rVV10 left them after a search in PBEsol, and corrected for its size", "program": "VASP 6.6.1, with our DFT code for the band gap and the permittivities, and pydefect 0.10.1 for the correction", "known_error": "Seven anion vacancies' levels were 0.2 eV from measured ones on average."}, "notes": ["VASP then ran DD-RSH-CAM on one of the defect's structures and on the perfect cell, with the atoms held. Those are the states that were stable in r²SCAN or might become so, and the hybrid hasn't tested any other charge. The valence-band top is the perfect cell's highest level, moved by r²SCAN's step from its k-point to the true top, and the gap of 2.1 eV is DD-RSH-CAM's by our DFT code. DD-RSH-CAM's share of exact exchange falls from 100% at short range to 15% at long range, which is the inverse of the crystal's electronic permittivity, and is half way between at 0.4 Å. Where a band edge is made of d levels whose shell isn't full, DD-RSH-CAM's gap can be far too wide: by 1 to 3 eV in the monoxides from MnO to NiO (Liu et al., 2020, J. Phys.: Condens. Matter 32, 015502). In our tests it is 0.7 eV too wide in TiO₂, whose shell is empty, and in LiCoO₂, whose cobalt has no moment, it is 6.5 eV where HSE06 gives 4.2.", "Only the nearest neighbours are listed, so longer bonds may be left out.", "The remaining notes are on the crystal's structure and ground state.", "The gap in r²SCAN+rVV10 is typically 20 to 30% too narrow, by our tests."], "caution": "The crystal's structure or ground state is in some doubt; see the notes after the results.", "structure": {"cell": {"a": 5.144, "b": 18.237, "c": 3.637}, "sites": [["Zr", "4c", 0, 0.1742, 0.25], ["S", "4c", 0, 0.7233, 0.25], ["S", "8g", 0.2015, 0.9118, 0.25]], "relaxed_in": "r²SCAN+rVV10", "starting_structure": "a calculated one from the Alexandria database"}, "values": {"host_band_gap_eV": 2.1, "stable_charges": [0], "transition_levels": []}, "ground_state": {"method": "r²SCAN+rVV10", "program": "our DFT code", "energy_above_hull_meV_per_atom": 7, "magnetic_order": "none"}, "notes_on_the_results": {"notes": ["Charges from +2 to −2 were calculated, in a supercell of 48 atoms whose images lie 10.1 Å apart. There, at one mean-value k-point, away from Γ, VASP relaxed eight defect structures with PBEsol, and then, with r²SCAN+rVV10, the best at each charge that the defect held. A relaxation stops, often at its first step in the second functional, once it is predicted to gain under 4 meV more in the first or 8 meV in the second, and that gain is counted. One that runs out of steps may have up to 50 meV left. The size correction (after Kumagai and Oba) uses a static permittivity of 5.6 to 15.1 by axis. Of two sites it is on the one that is lowest at a charge of 0, by 2.77 eV in PBEsol. Its other charges were started only there, and on another site its levels may differ.", "The defect is neutral at every Fermi level, with no level found in the gap. No positive state was found to be stable in the gap. No negative state was found to be stable in the gap.", "Counting from the valence-band top, the study from r²SCAN+rVV10's energies, in HSE06's gap of 1.8 eV, has no level in the gap.", "At a charge of 0, one S atom nearby moves 1.1 Å, to lie between two empty sites, and then has 2 Zr at 2.45 Å.", "The remaining notes are on the crystal's structure and ground state.", "The crystal lies 7 meV per atom above another structure of this formula, one from the Materials Project in space group P2_1/m."]}, "run_times": {"this_property": ["Our DFT code, r²SCAN DFPT permittivity and Born charges with their ground state (8 atoms, 120 k-points, further k-points of its own for the field's response): 16 s on 16 vCPUs (AMD EPYC).", "Our DFT code, RPA@r²SCAN dielectric matrix at one q-point with its ground state (8 atoms, 9 k-points, 712 empty bands, 150 eV screening cutoff): 11 s on 16 vCPUs (AMD EPYC).", "Our DFT code, DD-RSH-CAM single point (8 atoms, 96 k-points): 30 s on 16 vCPUs (AMD EPYC).", "Our DFT code, DD-RSH-CAM's screened stand-in single point with band energies (8 atoms, 96 k-points, bands at 1 k-point): 50 s on 16 vCPUs (AMD EPYC).", "Our DFT code, r²SCAN single point, 2 runs (8 atoms): 4 s (60 k-points) and 17 s (200 k-points) on 4 vCPUs.", "Our DFT code, r²SCAN single point with band energies, 2 runs (8 atoms, 60 k-points): 6 s (bands at 4 k-points) and 22 s (bands at 83 k-points) on 4 vCPUs.", "Our DFT code, HSE06 single point with band energies (8 atoms, 96 k-points, bands at 1 k-point): 38 s on 16 vCPUs (AMD EPYC).", "Our DFT code, r²SCAN single point with band energies (8 atoms, 140 k-points, bands at 4 k-points): 6 s on 4 vCPUs (AMD EPYC).", "Our DFT code, r²SCAN DFPT Γ-point phonons, permittivity and Born charges with their ground state (8 atoms, 120 k-points, further k-points of its own for the field's response): 26 s on 16 vCPUs (AMD EPYC).", "pydefect, finite-size charge corrections, 6 runs: 2 s each on 4 vCPUs (AMD EPYC), summing to 12 s.", "Its runs, timed or not, include those on the perfect crystal, and the semilocal search for the defect's structures."]}}